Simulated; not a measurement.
{"formula": "Nd4InSbS9", "space_group": "P4_32_12", "property": "relaxed structure and ground state", "method": {"name": "rVV10", "program": "VASP 6.6.1", "in_general": "The crystal is relaxed with density functional theory in VASP, a plane-wave PAW code, using rVV10, a nonlocal van der Waals functional, with spin. DFT starts from a learned potential's guess (PET-MAD or PET-OMat) where that lies near the starting structure, and from the starting structure too where the guess goes far. A few collinear magnetic orders are tried wherever a moment survives, and the relaxation keeps the starting symmetry unless such an order lowers it. All this is at 0 K, for perfectly ordered crystals, without zero-point energy, spin–orbit coupling or a Hubbard U. VASP gives the energies, forces and stresses, and our own optimiser moves the atoms and the cell, with the stress corrected for the finite cutoff.", "caveats": ["Holding 4f in the core can leave false steps in formation energy against La and Lu, which keep it in the valence. We haven't measured them in rVV10. A frozen 4f shell overstates the lanthanides' contraction. In our r²SCAN tests against measured cells, insulators' volumes were typically 2% too large with Pr or Nd and 1 to 2% too small with Dy to Tm, against 0.5% too large with Y, La or Lu.", "Our PAW files hold the 4f electrons of Nd in the core, as those of a trivalent ion, so its 4f moments and levels are left out unless a method treats that shell by name."]}, "notes": ["Nd is calculated as trivalent, with its 4f electrons held in the core, so their moment and levels are left out.", "Holding 4f in the core can leave false steps in formation energy against La and Lu, which keep it in the valence. We haven't measured them in rVV10. A frozen 4f shell overstates the lanthanides' contraction. In our r²SCAN tests against measured cells, insulators' volumes were typically 2% too large with Pr or Nd and 1 to 2% too small with Dy to Tm, against 0.5% too large with Y, La or Lu."], "structure": {"cell": {"a": 10.242, "c": 28.272}, "sites": [["Nd", "8b", 0.0004, 0.2342, 0.3002], ["Nd", "8b", 0.0114, 0.3491, 0.4474], ["Nd", "8b", 0.057, 0.7268, 0.5934], ["Nd", "8b", 0.0598, 0.2743, 0.5888], ["In", "8b", 0.0118, 0.7951, 0.4543], ["Sb", "8b", 0.0088, 0.142, 0.8062], ["S", "4a", 0.1988, 0.1988, 0], ["S", "4a", 0.8194, 0.8194, 0], ["S", "8b", -0.0007, 0.4953, 0.7818], ["S", "8b", 0.0048, 0.6017, 0.401], ["S", "8b", 0.004, 0.9879, 0.3988], ["S", "8b", 0.0118, 0.177, 0.7114], ["S", "8b", 0.0211, 0.8114, 0.6998], ["S", "8b", 0.1751, 0.7016, 0.8734], ["S", "8b", 0.1895, 0.2981, 0.3718], ["S", "8b", 0.1998, 0.7952, 0.9924]], "relaxed_in": "rVV10", "starting_structure": "a measured one from the Crystallography Open Database", "before_relaxation": {"space_group": "P4_32_12", "cell": {"a": 10.072, "c": 27.829}, "sites": [["Nd", "8b", 0.0016, 0.233, 0.3007], ["Nd", "8b", 0.0103, 0.3494, 0.4472], ["Nd", "8b", 0.0562, 0.7277, 0.5924], ["Nd", "8b", 0.0597, 0.2756, 0.5883], ["In", "8b", 0.013, 0.7957, 0.4531], ["Sb", "8b", 0.0092, 0.1414, 0.8054], ["S", "4a", 0.193, 0.193, 0], ["S", "4a", 0.8165, 0.8165, 0], ["S", "8b", 0.001, 0.4967, 0.7814], ["S", "8b", 0.0036, 0.6021, 0.401], ["S", "8b", 0.0047, 0.9904, 0.3989], ["S", "8b", 0.0099, 0.1771, 0.7112], ["S", "8b", 0.02, 0.812, 0.7003], ["S", "8b", 0.1766, 0.7015, 0.8736], ["S", "8b", 0.1899, 0.2981, 0.372], ["S", "8b", 0.1975, 0.7934, 0.9943]]}}, "values": {"volume_Å3_per_atom": 24.71, "density_g_per_cm3": 4.94, "formation_energy_eV_per_atom": -1.613, "band_gap_eV": 2.11, "least_direct_gap_eV": 2.11, "magnetic_order_without_4f_moments": "none"}, "measured": ["The calculation began from the structure of COD 4117408 (Zhao et al., Journal of the American Chemical Society, 2012, doi:10.1021/ja2109008)."], "notes_on_the_results": {"notes": ["Relaxed Nd₄InSbS₉: space group P4_32_12, 120 atoms in the primitive cell, 24.71 Å³ per atom, 4.94 g/cm³", "Neighbours: Nd1 has 8 S (6 at 2.82 to 2.93 and 2 at 3.47 to 3.50 Å) [1 more S at 3.76 Å]. Nd2 and Nd4 have 7 S (6 at 2.82 to 2.96 and 1 at 3.62 to 3.64 Å) [more S from 3.75 Å]. Nd3 has 8 S (7 at 2.83 to 3.15 and 1 at 3.80 Å). In has 4 S (2 at 2.49, 1 at 2.51 and 1 at 2.52 Å) [InS₄ tetrahedron, angles 104 to 114°]. Sb has 4 S at 2.49 to 2.94 Å [SbS₄, all to one side, with angles of 78 to 161°]. S1 has 2 In at 2.51 Å (108° apart) and 4 Nd (2 at 3.47 and 2 at 3.80 Å). S2 has 4 Nd (2 at 2.86 and 2 at 2.96 Å). S3 and S9 have 4 Nd at 2.82 to 2.96 Å. S4 has 1 In at 2.49 Å and 3 Nd (2 at 2.90 and 1 at 2.91 Å). S5 has 1 In at 2.52 Å, 2 Nd at 2.89 and 2.93 Å and 1 Sb at 2.94 Å. S6 has 2 Sb at 2.52 and 2.70 Å and 3 Nd (1 at 2.93, 1 at 3.62 and 1 at 3.64 Å). S7 has 1 Sb at 2.49 Å and 3 Nd (1 at 2.88, 1 at 2.92 and 1 at 3.15 Å). S8 has 4 Nd (1 at 2.82, 2 at 2.83 and 1 at 2.88 Å). S10 has 1 In at 2.49 Å and 3 Nd (1 at 2.91, 1 at 2.96 and 1 at 3.50 Å). The shortest Sb–Sb distance is 3.86 Å and Nd–Sb 3.86 Å.", "Formation energy: −1.613 eV per atom, from double hcp Nd (space group P6_3/mmc), fcc In (space group Fm-3m, not its usual form), rhombohedral Sb (space group R-3m) and orthorhombic S₈ (space group Fddd).", "Magnetism: no moments survive from a start with parallel spins. Nd's 4f moment is left out, since its 4f electrons are held in the core.", "Band gap (rVV10): 2.11 eV, direct, at Γ. The conduction bands are as low at M, to within 0.01 eV."]}, "run_times": {"this_calculation": ["The learned potential PET-OMat, first guess at the structure, which DFT may not use (120 atoms): 18 s on 4 vCPUs (Intel Xeon).", "VASP, rVV10 single point, 2 runs (120 atoms): 2.0 h (8 k-points) and 2.1 h (4 k-points, spin-polarised, light settings) on 32 vCPUs (AMD EPYC).", "The learned potential PET-OMat, finite-difference Hessian to precondition DFT's relaxation (120 atoms): 34 s on 4 vCPUs (AMD EPYC).", "VASP, rVV10 relaxation (120 atoms, 4 k-points, 4 steps): 4.1 h on 32 vCPUs (AMD EPYC).", "VASP, rVV10 single point with band energies (120 atoms, 8 k-points, bands at 24 k-points): 8.8 h on 32 vCPUs (AMD EPYC).", "Together these used 545 vCPU-hours."]}}